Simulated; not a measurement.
{"formula": "AgAl7", "space_group": "Fm-3m", "property": "relaxed structure and formation energy", "method": {"name": "r²SCAN", "program": "dft", "known_error": "On alloys and other crystals with few anions or none in our tests, it missed measured formation enthalpies by 0.05 eV per atom and volumes by 1.5% on average. Its competing phases and elements may have used any of our builds. Put on one zero, their energies agreed within 0.13 meV per atom in nine of ten, but about one magnetic run in fifty ended in another state."}, "notes": ["A learned potential took the relaxation's first steps, and DFT finished it. No distortion of lower symmetry was looked for, except any that an order of spins or orbitals brings, so the crystal may be unstable against one.", "The hull is built from a list of measured and predicted phases of these elements, in the same method. Most of those were relaxed by a learned potential and then loosely by DFT, which in a few left the potential's cell as it was.", "In our tests the cohesive energies of 22 transition metals missed by 0.4 eV per atom on average, and a compound carries its elements' errors in proportion.", "The states at the Fermi level are averaged over about 0.1 eV.", "A label such as Al1 counts that element's sites, in the structure's order.", "The formation energy is relative to fcc Ag and fcc Al."], "caution": "Some of these results are doubtful; see the notes after them.", "structure": {"cell": {"a": 8.02}, "sites": [["Ag", "4a", 0, 0, 0], ["Al", "4b", 0.5, 0.5, 0.5], ["Al", "24d", 0, 0.25, 0.25]], "relaxed_in": "r²SCAN", "before_relaxation": {"source": "a calculated one from the Alexandria database", "space_group": "Fm-3m", "cell": {"a": 8.114}, "sites": [["Ag", "4a", 0, 0, 0], ["Al", "4b", 0.5, 0.5, 0.5], ["Al", "24d", 0, 0.25, 0.25]]}}, "values": {"formation_energy_eV_per_atom": 0.028, "energy_above_hull_meV_per_atom": 38, "cohesive_energy_eV_per_atom": 3.47, "band_gap_eV": 0.0, "states_at_fermi_level_per_eV_per_atom": 0.31, "unenhanced_sommerfeld_coefficient_mJ_per_K2_per_mol_of_atoms": 0.72, "density_g_per_cm3": 3.82, "volume_Å3_per_atom": 16.12, "magnetic_order": "none", "dimensions_of_bonding": 3, "is_polar": false, "nearest_neighbours_Å": {"Ag–Al": 2.84, "Al–Al": 2.84}, "neighbours": {"Ag": "12 Al at 2.84 Å [cuboctahedron]", "Al1": "12 Al at 2.84 Å [cuboctahedron]", "Al2": "2 Ag at 2.84 Å and 10 Al at 2.84 Å [cuboctahedron]"}, "lowest_mixture_of_other_formulas": [{"formula": "Al", "share_of_atoms": 0.75}, {"formula": "AgAl", "space_group": "Pmmn", "share_of_atoms": 0.25, "formation_energy_eV_per_atom": -0.043, "structure_is_from": "Alexandria"}], "energy_above_that_mixture_meV_per_atom": 38}, "notes_on_the_results": {"notes": ["Another structure of this formula, one from Alexandria in space group R-3m, lies 30 meV per atom below the crystal. That structure has a formation energy of −0.002 eV per atom and 16.1 Å³ per atom, and is listed with 8 atoms in its primitive cell. On its own mesh of k-points, that structure's gap is zero in r²SCAN.", "No moments survive from a start with parallel spins."]}, "run_times": {"relaxation_and_ground_state": ["The learned potential PET-MAD, first guess at the structure, which DFT may not use (8 atoms): 14 s on 4 vCPUs (AMD EPYC).", "r²SCAN single point, 4 runs (8 atoms): from 5 s (9×9×9 k-mesh) to 8 s (4×4×4 k-mesh, spin-polarised) on 4 vCPUs (AMD EPYC), summing to 25 s.", "r²SCAN relaxation (8 atoms, 7×7×7 k-mesh, 5 steps): 11 s on 4 vCPUs (AMD EPYC).", "r²SCAN single point with band energies (8 atoms, 7×7×7 k-mesh, bands at 72 k-points): 7 s on 4 vCPUs (AMD EPYC).", "Together these used 3.8 vCPU-minutes."]}}